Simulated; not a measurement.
{"formula": "Pr2NdPmN4", "space_group": "P2/m", "property": "effective masses", "method": {"name": "r²SCAN without spin–orbit coupling or phonons, as the bare bands' conductivity masses, averaged over each edge's carriers at 300 K", "program": "Our DFT code and BoltzTraP2 26.3.1"}, "notes": ["A carrier's mass is the harmonic mean over directions.", "The distance to the next band is the least at one k-point, among the states within 0.1 eV of the edge.", "Real 4f levels, which are left out, can lie within the gap, and then take the place of a band edge.", "Coordinates of k are in the reciprocal axes of the conventional cell.", "The remaining notes are on the crystal's structure and ground state.", "Pr, Nd and Pm are calculated as trivalent, with their 4f electrons held in the core, so those moments and levels are left out. Their PAW files are pslibrary's, regenerated with an added f projector that was set by agreement with VASP."], "caution": "Some of these results are doubtful; see the notes after them.", "structure": {"cell": {"a": 6.335, "b": 3.657, "c": 6.336, "beta": 109.47}, "sites": [["Pr", "1a", 0, 0, 0], ["Pr", "1e", 0.5, 0.5, 0], ["Nd", "1f", 0, 0.5, 0.5], ["Pm", "1g", 0.5, 0, 0.5], ["N", "2m", 0.2499, 0, 0.7466], ["N", "2n", 0.2524, 0.5, 0.2541]], "relaxed_in": "r²SCAN", "starting_structure": "a calculated one from the Alexandria database"}, "values": {"electron_mass_mₑ": 0.12, "electron_masses_by_direction_mₑ": {"at 2° from [10−1]": 0.12, "across that direction": 0.11}, "electron_density_of_states_mass_mₑ": 0.34, "effective_density_of_conduction_states_at_300_K_per_cm3": 5e+18, "conduction_bottom_at": "zone-boundary point k = (0.5, 0.5, −0.5)", "distance_to_the_next_conduction_band_eV": 0.0, "hole_mass_mₑ": 0.48, "hole_density_of_states_mass_mₑ": 1.3, "effective_density_of_valence_states_at_300_K_per_cm3": 3.5e+19, "valence_top_at": "Γ", "distance_to_the_next_valence_band_eV": 0.0}, "ground_state": {"method": "r²SCAN", "program": "our DFT code", "energy_above_hull_meV_per_atom": 3, "magnetic_order_without_4f_moments": "none"}, "notes_on_the_results": {"notes": ["The conduction band comes within 0.02 eV of its bottom at Γ too.", "Two bands meet at the conduction bottom, to within 5 meV.", "Three bands meet at the valence top, to within 5 meV.", "The gap of these bands, 0.11 eV, is well under HSE06's, 0.56, so a light band's mass is probably too light.", "A check of the slopes at some points suggests that the interpolation makes the electrons about 8% too heavy.", "A check of the slopes at some points suggests that the interpolation makes the holes about 9% too heavy.", "The remaining notes are on the crystal's structure and ground state.", "In r²SCAN, a gap as narrow as this crystal's is often half the real one, or less."], "on_the_method": {"known_error": "These bands' gap is far from HSE06's, which our tests don't cover, and a light band's mass can then be off by a factor of two or more."}}, "run_times": {"this_property": ["Our DFT code, r²SCAN single point with band energies (8 atoms, 144 k-points, bands at 113 k-points): 15 s on 4 vCPUs (Intel Xeon).", "Our DFT code, r²SCAN single point with band energies, 4 runs (8 atoms, 144 k-points): from 6 s (bands at 291 k-points) to 11 s (bands at 320 k-points) on 16 vCPUs (Intel Xeon), summing to 37 s.", "BoltzTraP2, band interpolation and Boltzmann transport (8 atoms, 7 bands, 634 irreducible k-points): 7 s on 4 vCPUs (AMD EPYC).", "Together these used 11 vCPU-minutes."]}}